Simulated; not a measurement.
{"formula": "Cs2Ni3S4", "space_group": "P6_3/mmc", "property": "point defect", "of": {"defect": "Ba on Cs's site"}, "method": {"name": "HSE06 supercell at one k-point, with the atoms held where r²SCAN+rVV10 left them after a search in PBEsol, and corrected for its size", "program": "VASP 6.6.1, with our DFT code for the band gap and the permittivities, our DFT code for the step to the valence-band top, and pydefect 0.10.1 for the correction", "known_error": "Twenty donors' levels were 0.13 eV from measured ones on average, but the eight deeper than 0.1 eV were 0.3 off and the worst 1.2. Any check of this hybrid's levels against measurement, here or in the notes, used r²SCAN's step from the supercell's highest filled level to the valence-band top. None was repeated with the hybrid's own step, which is used here. That step is calculated in our DFT code, and is taken to be the same in VASP."}, "notes": ["Charges from +1 to −1 were calculated, in a supercell of 54 atoms whose images lie 10.1 Å apart. There, at one mean-value k-point, away from Γ, VASP relaxed ten defect structures with PBEsol, and then, with r²SCAN+rVV10, the best at each charge that the defect held. A relaxation stops, often at its first step in the second functional, once it is predicted to gain under 4 meV more in the first or 8 meV in the second, and that gain is counted. One that runs out of steps may have up to 50 meV left. The size correction (after Kumagai and Oba) uses a static permittivity of 6.4 to 8.9 by axis.", "Only the nearest neighbours are listed, so longer bonds may be left out.", "The remaining notes are on the crystal's structure and ground state.", "The gap in r²SCAN+rVV10 is typically 20 to 30% too narrow, by our tests."], "caution": "Some of these results are doubtful; see the notes after them.", "structure": {"cell": {"a": 5.81, "c": 14.951}, "sites": [["Cs", "4f", "1/3", "2/3", 0.0877], ["Ni", "6h", 0.8337, 0.6674, 0.25], ["S", "4e", 0, 0, 0.1548], ["S", "4f", "1/3", "2/3", 0.6548]], "relaxed_in": "r²SCAN+rVV10", "starting_structure": "a calculated one from the Materials Project"}, "values": {"host_band_gap_eV": 2.38, "stable_charges": [1, 0], "further_charges_may_be_stable": true, "transition_levels": [{"charges": "+1/0", "above_valence_band_eV": 1.24, "below_conduction_band_eV": 1.14}]}, "ground_state": {"method": "r²SCAN+rVV10", "program": "our DFT code", "energy_above_hull_meV_per_atom": 0, "magnetic_order": "none"}, "notes_on_the_results": {"notes": ["VASP then ran HSE06 on three of the defect's structures and on the perfect cell, with the atoms held. Those are the states that were stable in r²SCAN or might become so, and the hybrid hasn't tested any other charge. The valence-band top is the perfect cell's highest level, moved by HSE06's own step from its k-point to the true top, and the gap of 2.4 eV is HSE06's by our DFT code. The step from the perfect cell's highest filled level to the valence-band top is 0.19 eV, by two HSE06 runs in our DFT code on r²SCAN+rVV10's structures: the perfect supercell at its one k-point, and the crystal's own cell on a k-mesh. Having only one k-point shifts that level, usually downwards through the exact exchange, and counting the step from it cancels that error.", "As the Fermi level rises through the gap, the defect's charge goes from +1 to 0. (+1/0) lies 1.24 eV above the valence-band top and 1.14 eV below the conduction-band bottom. No negative state was found to be stable in the gap (but no starting structure put a second electron into the first one's distortion).", "Counting from the valence-band top, the study from r²SCAN+rVV10's energies, in the same gap, has (+1/0) at 1.61 eV. That study's energy at a charge of 0 isn't plain r²SCAN's, whose self-interaction tends to spread a carrier. The trapped electron's energy is taken from its orbital, as calculated in the same structure without that carrier. Not all of that study's levels are settled.", "At a charge of +1, it has 7 S at 3.37 to 3.87 Å and 6 Ni at 3.54 Å, where Cs had 7 S at 3.50 to 3.63 Å, 6 Ni at 3.79 Å and 3 Cs at 4.26 Å (of which 3 Cs are now 4.53 Å away), and lies 0.4 Å off the site. At a charge of 0, with one unpaired electron and 85% of the atoms' spin on one Ni, it has 7 S at 3.26 to 3.92 Å and 6 Ni at 3.50 to 3.53 Å, where Cs had 7 S at 3.50 to 3.63 Å, 6 Ni at 3.79 Å and 3 Cs at 4.26 Å (of which 3 Cs are now 4.53 Å away), and lies 0.4 Å off the site.", "With self-interaction taken out, the study in r²SCAN traps an electron 0.77 eV from the conduction-band bottom, at a charge of 0. Methods can differ by half an eV or more on such a carrier, even on one structure.", "At a charge of −1 the extra electrons spread widely from each of the search's usual starting structures that settled in PBEsol, whose conduction band lies too low. So four distorted starting structures were relaxed again at a k-point where that band lies 0.25 eV higher. None gave a settled structure with those electrons localised in the gap. A DX centre isn't ruled out.", "Another form of this crystal is 3 meV per atom lower, so this one may be unstable to a distortion that this supercell can't hold."]}, "run_times": {"this_property": ["Our DFT code, r²SCAN single point, 2 runs (18 atoms): 14 s (32 k-points) and 19 s (147 k-points) on 4 vCPUs (AMD EPYC).", "Our DFT code, r²SCAN single point with band energies, 3 runs (18 atoms, 32 k-points): from 10 s (bands at 33 k-points) to 11 s (bands at 42 k-points) on 16 vCPUs (AMD EPYC), summing to 31 s.", "Our DFT code, HSE06 single point with band energies (18 atoms, 50 k-points, bands at 3 k-points): 3.4 min on 16 vCPUs (AMD EPYC).", "Our DFT code, r²SCAN single point with band energies (18 atoms, 50 k-points, bands at 4 k-points): 12 s on 4 vCPUs (AMD EPYC).", "Our DFT code, r²SCAN DFPT Γ-point phonons, permittivity and Born charges with their ground state (18 atoms, 81 k-points, further k-points of its own for the field's response): 85 s on 16 vCPUs (AMD EPYC).", "pydefect, finite-size charge corrections, 16 runs: 2 to 3 s each on 4 vCPUs, summing to 39 s.", "Our DFT code, HSE06 single point of the perfect supercell for the step to the valence-band top (54 atoms, 1 k-point): 13 s on 16 vCPUs (Intel Xeon).", "Our DFT code, HSE06 single point with band edges for the step to the valence-band top (18 atoms, 50 k-points): 20 s on 16 vCPUs (Intel Xeon).", "Its runs, timed or not, include those on the perfect crystal, and the semilocal search for the defect's structures."]}}